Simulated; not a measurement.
{"material": "La₀.₅Bi₀.₅ScO₃/Sr₀.₅Pb₀.₅SnO₃ on Sr₀.₅Pb₀.₅SnO₃(001)", "family": "junctions of perovskite oxides", "design": {"substrate": "Sr0.5Pb0.5SnO3", "face": "001", "first": "La0.5Bi0.5ScO3", "second": "Sr0.5Pb0.5SnO3"}, "junction": "La₀.₅Bi₀.₅ScO₃/Sr₀.₅Pb₀.₅SnO₃ on Sr₀.₅Pb₀.₅SnO₃(001)", "structure": "perovskite", "substrate": "Sr₀.₅Pb₀.₅SnO₃", "face": "(001)", "method": {"program": "dft", "version": "0.2.0 for most permittivities and relaxations of superlattices", "settings": "PAW at 520 eV. Each layer is relaxed in r²SCAN as a strained bulk crystal. Its band edges are those of a dielectric-dependent hybrid, which is PBE0 with its share of exact exchange set once to the inverse of the layer's electronic permittivity in r²SCAN. r²SCAN adds the shifts from a finer k-mesh and from spin–orbit coupling. The potentials at the atoms of an r²SCAN superlattice line up the two layers, whose middles are held while the interfaces relax, and the barriers are the mean of its two interfaces'."}, "check_against_measurements": {"summary": "The barrier for holes was compared with five measured junctions (Schafranek et al., 2011; Treske et al., 2015; Baniecki et al., 2017; Kim et al., 2019; Hoffmann et al., 2026), which are too few for a verdict. Two of the five are photoemission values that their authors think 0.3 and 0.4 eV too small, and two more junctions were left out since laboratories disagree. Its mean error was 0.58 eV in a value, more than the measured values' mean size of 0.34 eV, and 0.43 eV in a change between two junctions, which beats predicting no change (0.73 eV) only through one of the five. Two barriers calculated as 1.1 eV were measured as 0.16 and 0.30 eV, and one calculated as −0.54 eV as 0.15 eV. HSE06, which hadn't been chosen beforehand, did better on the same five, with 0.37 eV in a value and 0.16 eV in a change. The barrier for electrons did worse than predicting no change, with a mean error of 1.2 eV on six junctions, whose values were derived from valence offsets and gaps, or from tunnelling fits that their authors call underestimates (Kim et al., 2017 and 2019; Cho et al., 2021). Alloys and the gaps are unchecked.", "properties": {"barrier for holes": {"bar": "missed, with too few cases, an error in a change of 0.43 eV, against a bar of 0.35 and 0.73 for predicting no change, and an error in a value of 0.58 eV, against a bar of 0.17", "least_change_taken_as_resolved": "0.75 eV"}}, "failed": {"barrier for electrons": "an error in a change of 0.83 eV, against a bar of 0.13 and 0.27 for predicting no change"}}, "warnings": "An alloy is one small ordered cell, the interfaces are undoped, and the atoms don't vibrate. Whether a layer could be grown, or would relax its strain, separate or take another structure, is untested. Each bulk layer keeps a centre of inversion, so a ferroelectric is calculated unpolarised. The superlattice's free planes can polarise. In five junctions with a titanate, barring their moves in the plane changed the r²SCAN line-up by up to 0.05 eV. Relaxed in the DFT code's r²SCAN, eleven alloys' lattice constants lay from 0.1% below to 0.8% above the interpolated ones, so an alloy's strains can be out by that much. Two B cations in equal amounts are in rock-salt order, whose gap may be far from a random alloy's. The layers share an AO plane at one interface and a BO₂ plane at the other, and the barriers are the mean of the two. Those planes leave no charge even where the cations' valences differ, so any electron gas is left out.", "definitions": "The barrier for electrons is the second layer's conduction edge less the first's, and that for holes is the first's valence edge less the second's. Of the four methods, the last is the result, and the only one that the check against measurements speaks of. The substrate only sets the lattice in the plane. Strain is positive under tension, against a lattice that in an alloy is interpolated linearly between calculated ones.", "barriers_from_the_first_layer_into_the_second_eV": {"r²SCAN": {"electrons": -1.349, "holes": 0.062}, "HSE06": {"electrons": -1.505, "holes": 0.167}, "dielectric-dependent hybrid": {"electrons": -1.45, "holes": 0.252}, "that hybrid with spin–orbit coupling": {"electrons": -0.805, "holes": 0.248}}, "calculated_alignment": "staggered (type II)", "layers": [{"material": "La₀.₅Bi₀.₅ScO₃", "is_an_ordered_model_of_an_alloy": true, "strains_along_the_cell_vectors_in_the_plane_percent": [0.45, 0.45], "principal_strains_in_the_plane_percent": [0.45, 0.45], "strain_along_the_growth_percent": -0.21, "mean_bonds_A": {"Sc–O": 2.118}, "mean_B_O_B_angles_degrees": {"in the plane": 146.2, "across the plane": 145.6}, "electronic_permittivity_r2scan": 5.32, "share_of_exact_exchange": 0.188, "orbitals_of_the_edges_r2scan": {"valence": {"O 2p": 0.805, "La 5d": 0.007, "La 4f": 0.01, "Bi 6s": 0.157, "Bi 6p": 0.014}, "conduction": {"O 2s": 0.056, "O 2p": 0.155, "Sc 3d": 0.212, "La 5d": 0.021, "La 4f": 0.03, "Bi 6p": 0.513}}, "gap_eV": {"r²SCAN": 3.514, "HSE06": 4.248, "dielectric-dependent hybrid": 4.501, "that hybrid with spin–orbit coupling": 3.847}, "structure_before_relaxing_A": {"symbols": ["O", "O", "O", "O", "O", "O", "O", "O", "O", "O", "O", "O", "Sc", "Sc", "Sc", "Sc", "La", "Bi", "La", "Bi"], "cell": [[5.741, 0.0, 0.0], [0.0, 5.741, 0.0], [0.0, 0.0, 8.060019]], "positions": [[1.291725, 1.578775, -0.201506], [4.162225, 1.291725, 0.201506], [1.578775, 4.449275, -0.201506], [4.449275, 4.162225, 0.201506], [0.287042, 0.0, 2.015005], [2.583458, 2.8705, 2.015005], [1.291725, 1.578775, 4.231516], [4.162225, 1.291725, 3.828503], [1.578775, 4.449275, 4.231516], [4.449275, 4.162225, 3.828503], [-0.287042, 0.0, 6.045014], [3.157542, 2.8705, 6.045014], [0.0, 0.0, 0.0], [2.8705, 2.8705, 0.0], [0.0, 0.0, 4.030009], [2.8705, 2.8705, 4.030009], [2.8705, 0.0, 2.015005], [0.0, 2.8705, 2.015005], [2.8705, 0.0, 6.045014], [0.0, 2.8705, 6.045014]]}, "structure_after_relaxing_A": {"symbols": ["O", "O", "O", "O", "O", "O", "O", "O", "O", "O", "O", "O", "Sc", "Sc", "Sc", "Sc", "La", "Bi", "La", "Bi"], "cell": [[5.741, 0.0, 0.0], [0.0, 5.741, 0.0], [0.0, 0.0, 8.06506]], "positions": [[1.140488, 1.735942, 7.567829], [3.970544, 1.113582, 0.349523], [1.770456, 4.627418, 7.715536], [4.600512, 4.005058, 0.497231], [0.550848, 0.196773, 2.016265], [2.22478, 3.024861, 2.016265], [1.140488, 1.735942, 4.529761], [3.970544, 1.113582, 3.683006], [1.770456, 4.627418, 4.382053], [4.600512, 4.005058, 3.535299], [5.190152, -0.196773, 6.048795], [3.51622, 2.716139, 6.048795], [0.0, -0.0, -0.0], [2.8705, 2.8705, -0.0], [0.0, -0.0, 4.03253], [2.8705, 2.8705, 4.03253], [2.897036, -0.232848, 2.016265], [-0.062431, 2.688053, 2.016265], [2.843964, 0.232848, 6.048795], [0.062431, 3.052947, 6.048795]]}}, {"material": "Sr₀.₅Pb₀.₅SnO₃", "is_an_ordered_model_of_an_alloy": true, "strains_along_the_cell_vectors_in_the_plane_percent": [0.0, 0.0], "principal_strains_in_the_plane_percent": [-0.0, -0.0], "strain_along_the_growth_percent": -0.04, "mean_bonds_A": {"Sn–O": 2.064}, "mean_B_O_B_angles_degrees": {"in the plane": 159.1, "across the plane": 158.7}, "electronic_permittivity_r2scan": 4.73, "share_of_exact_exchange": 0.211, "orbitals_of_the_edges_r2scan": {"valence": {"O 2p": 0.749, "Sn 5p": 0.009, "Pb 6s": 0.234}, "conduction": {"O 2s": 0.147, "O 2p": 0.262, "Sn 5s": 0.53, "Sr 5s": 0.016, "Pb 6s": 0.041}}, "gap_eV": {"r²SCAN": 2.227, "HSE06": 2.91, "dielectric-dependent hybrid": 3.304, "that hybrid with spin–orbit coupling": 3.29}, "structure_before_relaxing_A": {"symbols": ["O", "O", "O", "O", "O", "O", "O", "O", "O", "O", "O", "O", "Sn", "Sn", "Sn", "Sn", "Sr", "Pb", "Sr", "Pb"], "cell": [[5.741, 0.0, 0.0], [0.0, 5.741, 0.0], [0.0, 0.0, 8.119]], "positions": [[1.291725, 1.578775, -0.202975], [4.162225, 1.291725, 0.202975], [1.578775, 4.449275, -0.202975], [4.449275, 4.162225, 0.202975], [0.28705, 0.0, 2.02975], [2.58345, 2.8705, 2.02975], [1.291725, 1.578775, 4.262475], [4.162225, 1.291725, 3.856525], [1.578775, 4.449275, 4.262475], [4.449275, 4.162225, 3.856525], [-0.28705, 0.0, 6.08925], [3.15755, 2.8705, 6.08925], [0.0, 0.0, 0.0], [2.8705, 2.8705, 0.0], [0.0, 0.0, 4.0595], [2.8705, 2.8705, 4.0595], [2.8705, 0.0, 2.02975], [0.0, 2.8705, 2.02975], [2.8705, 0.0, 6.08925], [0.0, 2.8705, 6.08925]]}, "structure_after_relaxing_A": {"symbols": ["O", "O", "O", "O", "O", "O", "O", "O", "O", "O", "O", "O", "Sn", "Sn", "Sn", "Sn", "Sr", "Pb", "Sr", "Pb"], "cell": [[5.741, 0.0, 0.0], [0.0, 5.741, 0.0], [0.0, 0.0, 8.115604]], "positions": [[1.287262, 1.582371, 7.800512], [4.112065, 1.24575, 0.253524], [1.628935, 4.49525, 7.86208], [4.453738, 4.158629, 0.315092], [0.378753, 0.066716, 2.028901], [2.495457, 2.912011, 2.028901], [1.287262, 1.582371, 4.372894], [4.112065, 1.24575, 3.804278], [1.628935, 4.49525, 4.311326], [4.453738, 4.158629, 3.74271], [5.362247, -0.066716, 6.086703], [3.245543, 2.828989, 6.086703], [0.0, 0.0, -0.0], [2.8705, 2.8705, -0.0], [0.0, 0.0, 4.057802], [2.8705, 2.8705, 4.057802], [2.8963, -0.130599, 2.028901], [-0.04305, 2.775096, 2.028901], [2.8447, 0.130599, 6.086703], [0.04305, 2.965904, 6.086703]]}}], "superlattice": {"thicknesses_A": {"La₀.₅Bi₀.₅ScO₃": 22.2, "Sr₀.₅Pb₀.₅SnO₃": 26.4}, "atoms_held": [1, 3, 6, 8, 11, 14, 17, 20, 23, 26, 29, 31, 34, 36, 39, 42, 45, 48, 51, 53, 56, 59, 63, 66, 70, 73, 76, 79, 82, 85, 89, 92, 95, 98, 102, 105, 108, 111, 115, 118], "structure_before_relaxing_A": {"symbols": ["O", "O", "O", "O", "O", "O", "O", "O", "O", "O", "O", "O", "O", "O", "O", "O", "O", "O", "O", "O", "O", "O", "O", "O", "O", "O", "O", "O", "O", "O", "O", "O", "O", "Sc", "Sc", "Sc", "Sc", "Sc", "Sc", "Sc", "Sc", "Sc", "Sc", "Sc", "La", "La", "La", "Bi", "Bi", "Bi", "La", "La", "Bi", "Bi", "Bi", "O", "O", "O", "O", "O", "O", "O", "O", "O", "O", "O", "O", "O", "O", "O", "O", "O", "O", "O", "O", "O", "O", "O", "O", "O", "O", "O", "O", "O", "O", "O", "O", "O", "O", "O", "O", "O", "O", "O", "Sn", "Sn", "Sn", "Sn", "Sn", "Sn", "Sn", "Sn", "Sn", "Sn", "Sn", "Sn", "Sn", "Sr", "Sr", "Sr", "Pb", "Pb", "Pb", "Sr", "Sr", "Sr", "Sr", "Pb", "Pb", "Pb"], "cell": [[5.741, 0.0, 0.0], [0.0, 5.741, 0.0], [0.0, 0.0, 48.554628]], "positions": [[1.140488, 1.735942, 48.057397], [1.140488, 1.735942, 7.567829], [1.140488, 1.735942, 15.632889], [3.970544, 1.113582, 8.414583], [3.970544, 1.113582, 16.479643], [1.770456, 4.627418, 48.205104], [1.770456, 4.627418, 7.715536], [1.770456, 4.627418, 15.780596], [4.600512, 4.005058, 8.562291], [4.600512, 4.005058, 16.627351], [0.550848, 0.196773, 2.016265], [0.550848, 0.196773, 10.081325], [0.550848, 0.196773, 18.146385], [2.22478, 3.024861, 2.016265], [2.22478, 3.024861, 10.081325], [2.22478, 3.024861, 18.146385], [1.140488, 1.735942, 4.529761], [1.140488, 1.735942, 12.594821], [1.140488, 1.735942, 20.659881], [3.970544, 1.113582, 3.683006], [3.970544, 1.113582, 11.748066], [3.970544, 1.113582, 19.813126], [1.770456, 4.627418, 4.382053], [1.770456, 4.627418, 12.447113], [1.770456, 4.627418, 20.512173], [4.600512, 4.005058, 3.535299], [4.600512, 4.005058, 11.600359], [4.600512, 4.005058, 19.665419], [5.190152, 5.544227, 6.048795], [5.190152, 5.544227, 14.113855], [3.51622, 2.716139, 6.048795], [3.51622, 2.716139, 14.113855], [3.51622, 2.716139, 22.178915], [0.0, 0.0, 0.0], [0.0, 0.0, 8.06506], [0.0, 0.0, 16.13012], [2.8705, 2.8705, 8.06506], [2.8705, 2.8705, 16.13012], [0.0, 0.0, 4.03253], [0.0, 0.0, 12.09759], [0.0, 0.0, 20.16265], [2.8705, 2.8705, 4.03253], [2.8705, 2.8705, 12.09759], [2.8705, 2.8705, 20.16265], [2.897036, 5.508152, 2.016265], [2.897036, 5.508152, 10.081325], [2.897036, 5.508152, 18.146385], [5.678569, 2.688053, 2.016265], [5.678569, 2.688053, 10.081325], [5.678569, 2.688053, 18.146385], [2.843964, 0.232848, 6.048795], [2.843964, 0.232848, 14.113855], [0.062431, 3.052947, 6.048795], [0.062431, 3.052947, 14.113855], [0.062431, 3.052947, 22.178915], [1.287262, 1.582371, 23.892724], [1.287262, 1.582371, 32.008328], [1.287262, 1.582371, 40.123932], [4.112065, 1.24575, 24.46134], [4.112065, 1.24575, 32.576944], [4.112065, 1.24575, 40.692548], [4.112065, 1.24575, 0.253524], [1.628935, 4.49525, 23.954292], [1.628935, 4.49525, 32.069896], [1.628935, 4.49525, 40.1855], [4.453738, 4.158629, 24.522908], [4.453738, 4.158629, 32.638512], [4.453738, 4.158629, 40.754116], [4.453738, 4.158629, 0.315092], [0.378753, 0.066716, 26.236717], [0.378753, 0.066716, 34.352321], [0.378753, 0.066716, 42.467925], [2.495457, 2.912011, 26.236717], [2.495457, 2.912011, 34.352321], [2.495457, 2.912011, 42.467925], [1.287262, 1.582371, 28.58071], [1.287262, 1.582371, 36.696314], [1.287262, 1.582371, 44.811918], [4.112065, 1.24575, 28.012094], [4.112065, 1.24575, 36.127698], [4.112065, 1.24575, 44.243302], [1.628935, 4.49525, 28.519142], [1.628935, 4.49525, 36.634746], [1.628935, 4.49525, 44.75035], [4.453738, 4.158629, 27.950526], [4.453738, 4.158629, 36.06613], [4.453738, 4.158629, 44.181734], [5.362247, 5.674284, 22.178915], [5.362247, 5.674284, 30.294519], [5.362247, 5.674284, 38.410123], [5.362247, 5.674284, 46.525727], [3.245543, 2.828989, 30.294519], [3.245543, 2.828989, 38.410123], [3.245543, 2.828989, 46.525727], [0.0, 0.0, 24.207816], [0.0, 0.0, 32.32342], [0.0, 0.0, 40.439024], [2.8705, 2.8705, 24.207816], [2.8705, 2.8705, 32.32342], [2.8705, 2.8705, 40.439024], [2.8705, 2.8705, 0.0], [0.0, 0.0, 28.265618], [0.0, 0.0, 36.381222], [0.0, 0.0, 44.496826], [2.8705, 2.8705, 28.265618], [2.8705, 2.8705, 36.381222], [2.8705, 2.8705, 44.496826], [2.8963, 5.610401, 26.236717], [2.8963, 5.610401, 34.352321], [2.8963, 5.610401, 42.467925], [5.69795, 2.775096, 26.236717], [5.69795, 2.775096, 34.352321], [5.69795, 2.775096, 42.467925], [2.8447, 0.130599, 22.178915], [2.8447, 0.130599, 30.294519], [2.8447, 0.130599, 38.410123], [2.8447, 0.130599, 46.525727], [0.04305, 2.965904, 30.294519], [0.04305, 2.965904, 38.410123], [0.04305, 2.965904, 46.525727]]}, "structure_after_relaxing_A": {"symbols": ["O", "O", "O", "O", "O", "O", "O", "O", "O", "O", "O", "O", "O", "O", "O", "O", "O", "O", "O", "O", "O", "O", "O", "O", "O", "O", "O", "O", "O", "O", "O", "O", "O", "Sc", "Sc", "Sc", "Sc", "Sc", "Sc", "Sc", "Sc", "Sc", "Sc", "Sc", "La", "La", "La", "Bi", "Bi", "Bi", "La", "La", "Bi", "Bi", "Bi", "O", "O", "O", "O", "O", "O", "O", "O", "O", "O", "O", "O", "O", "O", "O", "O", "O", "O", "O", "O", "O", "O", "O", "O", "O", "O", "O", "O", "O", "O", "O", "O", "O", "O", "O", "O", "O", "O", "O", "Sn", "Sn", "Sn", "Sn", "Sn", "Sn", "Sn", "Sn", "Sn", "Sn", "Sn", "Sn", "Sn", "Sr", "Sr", "Sr", "Pb", "Pb", "Pb", "Sr", "Sr", "Sr", "Sr", "Pb", "Pb", "Pb"], "cell": [[5.741, 0.0, 0.0], [0.0, 5.741, 0.0], [0.0, 0.0, 48.554628]], "positions": [[1.143551, 1.771489, 48.373688], [1.140488, 1.735942, 7.567829], [1.126139, 1.745031, 15.647579], [3.970544, 1.113582, 8.414583], [3.939044, 1.092356, 16.465293], [1.781756, 4.636331, 48.350033], [1.770456, 4.627418, 7.715536], [1.761023, 4.629525, 15.784342], [4.600512, 4.005058, 8.562291], [4.582587, 4.017631, 16.658986], [0.504175, 0.263609, 2.031438], [0.550848, 0.196773, 10.081325], [0.533616, 0.212997, 18.146075], [2.283682, 2.980083, 2.020893], [2.22478, 3.024861, 10.081325], [2.239957, 3.044336, 18.149494], [1.1408, 1.7399, 4.514752], [1.140488, 1.735942, 12.594821], [1.079896, 1.760556, 20.511129], [3.992862, 1.138459, 3.679503], [3.970544, 1.113582, 11.748066], [3.933811, 1.091287, 19.809807], [1.767187, 4.637527, 4.355825], [1.770456, 4.627418, 12.447113], [1.587162, 4.495127, 20.571049], [4.536746, 4.067095, 3.556831], [4.600512, 4.005058, 11.600359], [4.607532, 3.974949, 19.796993], [5.189943, 5.580309, 6.06224], [5.190152, 5.544227, 14.113855], [3.516533, 2.704616, 6.055496], [3.51622, 2.716139, 14.113855], [3.375219, 2.802226, 22.205164], [0.039323, -0.071591, -0.028368], [0.0, 0.0, 8.06506], [-0.014622, -0.004813, 16.125306], [2.8705, 2.8705, 8.06506], [2.884341, 2.873759, 16.131591], [-0.023635, -0.042568, 4.060202], [0.0, 0.0, 12.09759], [-0.026449, 0.053614, 20.158803], [2.916228, 2.892554, 4.044732], [2.8705, 2.8705, 12.09759], [2.857985, 2.833868, 20.195337], [2.917243, 5.526164, 2.055114], [2.897036, 5.508152, 10.081325], [2.893347, 5.505895, 18.128712], [5.746434, 2.503735, 1.939846], [5.678569, 2.688053, 10.081325], [5.74234, 2.676464, 18.200311], [2.841777, 0.228837, 6.046915], [2.843964, 0.232848, 14.113855], [0.074439, 3.01294, 6.033043], [0.062431, 3.052947, 14.113855], [0.117659, 3.246176, 22.00059], [1.260932, 1.600736, 23.798167], [1.287262, 1.582371, 32.008328], [1.286603, 1.583528, 40.128805], [4.082461, 1.239809, 24.524843], [4.112065, 1.24575, 32.576944], [4.121677, 1.258086, 40.69549], [4.068714, 1.269362, 0.406255], [1.545545, 4.431806, 23.828398], [1.628935, 4.49525, 32.069896], [1.62797, 4.499098, 40.178366], [4.417864, 4.187933, 24.586909], [4.453738, 4.158629, 32.638512], [4.447709, 4.166557, 40.749901], [4.489348, 4.102841, 0.427422], [0.407961, 0.003309, 26.222343], [0.378753, 0.066716, 34.352321], [0.377687, 0.087475, 42.46423], [2.47196, 2.938362, 26.223501], [2.495457, 2.912011, 34.352321], [2.490281, 2.920808, 42.457211], [1.302095, 1.569412, 28.585742], [1.287262, 1.582371, 36.696314], [1.306201, 1.576062, 44.783503], [4.115613, 1.249867, 28.008099], [4.112065, 1.24575, 36.127698], [4.140071, 1.287187, 44.20124], [1.621239, 4.488465, 28.53037], [1.628935, 4.49525, 36.634746], [1.642794, 4.507147, 44.737978], [4.451329, 4.164475, 27.947504], [4.453738, 4.158629, 36.06613], [4.420994, 4.189995, 44.19512], [5.283179, 5.540323, 22.211213], [5.362626, 5.668556, 30.291215], [5.362247, 5.674284, 38.410123], [5.396962, 5.883764, 46.504522], [3.246111, 2.83173, 30.290913], [3.245543, 2.828989, 38.410123], [3.218054, 2.754814, 46.534567], [-0.030928, 0.039562, 24.207925], [0.0, 0.0, 32.32342], [-0.000556, -0.00364, 40.435489], [2.878624, 2.870479, 24.191649], [2.8705, 2.8705, 32.32342], [2.868452, 2.875808, 40.435722], [2.853232, 2.897226, 0.005959], [0.005136, 0.011326, 28.258327], [0.0, 0.0, 36.381222], [0.001081, -0.021076, 44.490437], [2.864282, 2.869243, 28.25742], [2.8705, 2.8705, 36.381222], [2.866929, 2.87988, 44.482128], [2.901364, 5.608164, 26.26805], [2.8963, 5.610401, 34.352321], [2.894251, 5.618004, 42.459869], [5.674817, 2.854047, 26.212555], [5.69795, 2.775096, 34.352321], [5.686756, 2.740293, 42.459178], [2.820876, 0.18747, 22.183584], [2.845029, 0.131723, 30.296409], [2.8447, 0.130599, 38.410123], [2.873687, 0.121426, 46.475602], [0.041974, 2.975991, 30.288237], [0.04305, 2.965904, 38.410123], [0.016892, 2.746503, 46.500752]]}}, "run_times": ["r²SCAN relaxation of a strained layer in the DFT code, 4 runs (20 atoms): 57 to 153 s each on 16 vCPUs (Intel Xeon).", "r²SCAN bands and permittivity of a strained layer in the DFT code, 2 runs (20 atoms): 144 to 176 s each on 16 vCPUs (Intel Xeon).", "r²SCAN, HSE06, dielectric-dependent hybrid and spin–orbit levels of a strained layer in the DFT code, 2 runs (20 atoms): 219 to 276 s each on 16 vCPUs (Intel Xeon).", "r²SCAN relaxation of the superlattice (120 atoms): 283 s on 16 vCPUs (AMD EPYC)."]}